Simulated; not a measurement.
{"material": "amorphous Zr₆₂La₃₈ oxide", "nominal_atomic_percent": {"La": 13.52, "O": 64.41, "Zr": 22.06}, "how_its_cells_were_made": "The learned potential PET-MAD-S 1.6 cooled 6 melts of about 103 atoms (starting temperature 3800 to 4500 K) at 91 to 280 K/ps, with its pressure corrected to DFT's, to 45% of their starting temperature, and then to 300 K in a few ps. VASP, in r²SCAN+rVV10 without spin, then relaxed each glass's atoms and volume at 0 K. Springs kept the hot anions from pairing. So fast a quench leaves more disorder than a real glass has, and the composition may really crystallise or unmix.", "cell": "Number 6 of 6. One cell's values scatter about the glass's.", "atoms_in_the_cell": {"La": 14, "O": 67, "Zr": 23}, "structure": {"method": "A learned potential's quench, last relaxed in r²SCAN+rVV10 by our DFT code.", "cubic_cell_side_angstrom": 11.623, "positions_angstrom": {"La": [[9.19, 1.3, 2.48], [10.1, 8.88, 0.09], [7.82, 8.81, 8.97], [5.2, 3.11, 9.73], [11.21, 3.0, 8.65], [10.55, 11.18, 8.2], [7.95, 2.16, 7.26], [8.2, 0.48, 10.86], [5.6, 1.2, 4.06], [2.9, 2.33, 6.43], [10.6, 9.36, 3.85], [2.32, 10.37, 5.78], [6.21, 5.47, 6.69], [4.38, 7.62, 2.35]], "O": [[4.19, 0.48, 5.72], [3.3, 0.19, 8.12], [1.45, 0.73, 4.8], [11.27, 6.32, 6.95], [1.59, 2.52, 1.03], [11.22, 2.09, 3.51], [7.54, 2.53, 1.52], [9.5, 10.32, 9.93], [5.64, 7.8, 10.09], [8.18, 11.13, 7.49], [8.22, 6.0, 5.19], [3.59, 1.0, 2.72], [2.07, 4.97, 6.52], [7.01, 5.74, 2.34], [9.07, 10.95, 1.11], [6.18, 10.43, 5.69], [2.51, 3.29, 4.01], [5.75, 9.99, 8.88], [2.36, 7.26, 8.43], [7.11, 4.07, 8.48], [8.63, 10.73, 3.53], [10.13, 8.65, 7.68], [8.91, 8.34, 2.32], [10.77, 6.68, 0.98], [10.39, 11.28, 5.63], [3.4, 9.44, 9.99], [7.37, 9.89, 11.28], [5.46, 3.4, 3.27], [5.99, 8.58, 1.14], [1.23, 5.32, 0.75], [4.61, 2.74, 0.51], [6.18, 11.53, 2.1], [7.81, 1.13, 5.07], [4.01, 9.38, 6.94], [3.63, 9.09, 4.23], [10.08, 2.86, 6.49], [6.68, 4.57, 11.14], [4.58, 5.9, 8.3], [4.78, 3.77, 5.74], [2.69, 0.31, 11.37], [0.66, 10.31, 11.15], [0.67, 1.59, 7.11], [8.23, 6.48, 7.99], [1.0, 11.57, 1.94], [10.31, 1.54, 0.37], [2.35, 7.87, 1.25], [1.04, 9.98, 8.15], [5.61, 0.24, 10.95], [11.54, 7.51, 10.01], [4.17, 5.15, 1.9], [0.61, 0.94, 9.72], [5.9, 1.43, 8.09], [2.23, 6.15, 3.66], [0.89, 4.77, 9.53], [3.3, 3.24, 8.44], [3.47, 4.74, 10.55], [6.52, 8.53, 3.68], [5.98, 7.79, 7.09], [4.95, 6.49, 4.69], [9.35, 1.57, 9.01], [11.27, 6.9, 3.99], [0.26, 8.92, 2.03], [8.87, 8.62, 5.29], [9.83, 4.58, 10.18], [1.14, 8.28, 5.96], [3.95, 10.13, 1.05], [8.66, 7.2, 10.56]], "Zr": [[0.8, 6.85, 2.15], [4.43, 0.63, 0.88], [0.52, 0.96, 0.12], [4.03, 4.65, 4.07], [2.91, 4.16, 0.65], [1.12, 6.39, 5.37], [11.16, 1.51, 5.45], [4.39, 8.01, 8.55], [8.16, 10.75, 5.53], [5.21, 8.59, 5.35], [6.27, 4.03, 1.48], [5.2, 11.31, 7.47], [11.34, 5.75, 10.91], [1.9, 9.9, 1.02], [2.21, 11.03, 9.55], [0.46, 8.01, 8.12], [2.68, 5.16, 8.55], [7.87, 7.05, 3.48], [1.7, 1.69, 3.03], [8.04, 5.43, 9.91], [7.4, 9.89, 1.9], [5.33, 9.6, 11.06], [9.44, 7.03, 6.52]]}}, "density": {"method": "The volume that VASP's r²SCAN+rVV10 gave after the learned potential's quench.", "known_error": "It was 4% from the measured density (root mean square) in 45 oxide glasses and dense films.", "g_per_cm3": 5.41}, "thermal_conductivity": {"method": "Calculated by the harmonic theory of Allen and Feldman, in r²SCAN+rVV10 without spin, by our plane-wave PAW DFT code. That relaxed the cell's atoms again at its volume, to 0.003 eV/Å, and found its force constants by perturbation theory, at 500 eV and Γ. They were interpolated to 4×4×4 wavevectors, with the long-ranged forces of the Born charges. A mode's diffusivity sums its couplings to the others by the heat flux, and we gave that sum's delta function a Gaussian's standard deviation of 0.95 meV, which is four spacings of the lower half of the modes. The modes have Bose–Einstein statistics, and the structure is frozen at every temperature. Anharmonicity, the long free paths of sound waves, any electrons' heat and a film's interfaces are left out.", "known_error": "It usually reads low, and it failed its check on films. For about 55 bulk oxide glasses at room temperature, it gave a median 0.8 of the measured value, and 0.65 to 1.1 for eight in ten. About a quarter of those were measured as diffusivities, which we multiplied by our own heat capacities. For 19 oxide and nitride films the median was 0.8 too, but that range was 0.5 to 1.6, and it predicted the changes between one laboratory's films no better than assuming none. In–Zn and In–Ga–Zn oxides read 0.45 to 0.75, and no oxide of Hf or Zr could be checked. Other temperatures are nearly unchecked, and the cold values can be much lower still, as Si₃N₄'s was at 100 K.", "cautions": ["Some of these results are doubtful; see the notes after them."], "at_300_k_w_per_m_k": 0.759, "along_x_y_and_z_at_300_k_w_per_m_k": [0.766, 0.699, 0.812], "by_temperature_w_per_m_k": {"100 K": 0.393, "150 K": 0.54, "200 K": 0.642, "250 K": 0.711, "300 K": 0.759, "400 K": 0.816, "500 K": 0.847, "600 K": 0.865}, "notes_on_the_results": {"cautions": ["In this cell, the Bragg reflections are near or over our limit for a glass, so there may be some crystalline order."]}}, "dielectric_response": {"method": "Perturbation theory in r²SCAN+rVV10 by our DFT code, on a shifted 2×2×2 mesh, with the ions' part from the harmonic modes at Γ. One soft mode can dominate that part in a cell.", "known_error": "These weren't themselves checked against measurements. In 356 oxide cells both constants were a median 2% above those of a method in VASP, whose static constant erred by about 25% against measured oxides. That one was 1.6 to 1.8 times too high for five of nine films with much La or Zr, and only 0.4 to 0.6 of the four highest measured constants, those of Nb₂O₅, SrTa₂O₆, LaLuO₃ and a bismuth borate.", "electronic_dielectric_constant": 4.2, "static_dielectric_constant": 20.5, "mean_born_charges_e": {"La": 4.18, "O": -2.55, "Zr": 4.88}}, "notes_on_the_results": {"remarks": ["2 of the 6 melts showed Bragg peaks at first, and ended amorphous only when cooled again, faster."]}, "run_times": ["r²SCAN+rVV10 relaxation, perturbation theory with a field and Allen–Feldman sums in our DFT code (104 atoms): 738 s on 16 vCPUs (AMD EPYC)."]}